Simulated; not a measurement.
{"material": "amorphous Ge₃₀Sb₁₆Te₄₈Se₆", "nominal_atomic_percent": {"Ge": 30.0, "Sb": 16.0, "Se": 6.0, "Te": 48.0}, "how_its_cells_were_made": "A learned potential (a NEP) cooled 6 melts of about 100 atoms (starting temperature 1200 K) at 0.7 to 6.3 K/ps, under 0.3 GPa, and another, PET-MAD, annealed them. VASP, in r²SCAN+rVV10 without spin, then relaxed each glass's atoms and volume at 0 K. The melts were cooled under a load, which was chosen to bring six trial glasses near their measured densities. So fast a quench leaves more disorder than a real glass has, and the composition may really crystallise or unmix.", "cells": 6, "density": {"method": "The volume that VASP's r²SCAN+rVV10 gave after the learned potential's quench.", "known_error": "It was about 4% under the measured density in 32 chalcogenide glasses and films.", "g_per_cm3": 5.58}, "thermal_conductivity": {"method": "Calculated by the harmonic theory of Allen and Feldman, in r²SCAN+rVV10 without spin, by our plane-wave PAW DFT code. That relaxed each cell's atoms again at its volume, to 0.003 eV/Å, and found its force constants by perturbation theory, at 300 eV and Γ. They were interpolated to 4×4×4 wavevectors. The long-ranged forces of the Born charges are left out in every cell, and the levels there are smeared by 0.05 eV. A mode's diffusivity sums its couplings to the others by the heat flux, and we gave that sum's delta function a Gaussian's standard deviation of 0.3 to 0.31 meV, which is four spacings of the lower half of the modes. The modes have Bose–Einstein statistics, and the structure is frozen at every temperature. Anharmonicity, the long free paths of sound waves, any electrons' heat and a film's interfaces are left out.", "known_error": "It usually reads low, and it failed its check on changes. For about 35 chalcogenide glasses and films at room temperature, it gave a median of about 0.75 of the measured value, and 0.6 to 1.15 for eight in ten. Most bulk selenides read about 0.7, as did Ge₂Sb₂Te₅, the best-measured film, while one laboratory's films and two Te-rich glasses mostly read high. It followed the changes among bulk Ge–Ga–Se glasses, but among like tellurides it did worse than assuming none. Other temperatures are unchecked, and many such glasses soften or crystallise below 600 K.", "numerical_tests": "In tests on about ten chalcogenide cells, another k-point moved the value at 300 K by up to 4%, and the recommended 500 eV by about 1% at most. Leaving out the Born charges' forces lowered it by 2 to 6%. VASP's force constants, with our own sum, gave 7% more in one cell. Twice the atoms moved GeSe₂'s by −1 ± 3%.", "at_300_k_w_per_m_k": 0.156, "its_standard_error_over_the_cells": 0.006, "by_cell_at_300_k_w_per_m_k": {"1": 0.176, "2": 0.143, "3": 0.144, "4": 0.146, "5": 0.156, "6": 0.169}, "thermal_diffusivity_at_300_k_mm2_per_s": 0.123, "by_temperature_w_per_m_k": {"100 K": 0.145, "150 K": 0.152, "200 K": 0.154, "250 K": 0.155, "300 K": 0.156, "400 K": 0.157, "500 K": 0.157, "600 K": 0.157}, "notes_on_the_results": {"cautions": ["Cell 3: Its response to a field was very uneven, or off by over 10% by the program's estimate, so it was run again without the field."]}}, "minimum_thermal_conductivity": {"method": "Cahill and Pohl's formula, for comparison, with the speeds of sound from Voigt's averages of VASP's r²SCAN+rVV10 elastic constants. For those a learned potential proposed how the ions follow a strain.", "known_error": "It reads high. For about 35 chalcogenides, the value at 300 K was a median 1.3 times the measured one, and 1.1 to 2.1 for eight in ten. Such cells' Young's moduli average about 14% under the measured ones, so the speeds are probably a little low.", "longitudinal_and_transverse_speeds_km_per_s": [2.44, 1.33], "at_300_k_w_per_m_k": 0.28, "at_high_temperature_w_per_m_k": 0.28}, "thermodynamics": {"method": "Our harmonic sums over the same r²SCAN+rVV10 modes of our DFT code, at constant volume.", "known_error": "They weren't checked against measurements. They leave out anharmonicity, expansion, the glass transition and the configurational entropy.", "heat_capacity_j_per_g_k": {"100 K": 0.186, "150 K": 0.209, "200 K": 0.218, "250 K": 0.223, "300 K": 0.226, "400 K": 0.229, "500 K": 0.23, "600 K": 0.231}, "vibrational_entropy_at_300_k_j_per_k_and_mole_of_atoms": 46.9, "zero_point_energy_mev_per_atom": 19.9}, "vibrations": {"method": "Our sums over the same harmonic r²SCAN+rVV10 modes and Allen–Feldman diffusivities of our DFT code, with the cells pooled. A participation ratio is 1 where all atoms share a mode's energy equally.", "known_error": "They weren't checked against measurements. In four cells of various glasses, VASP's wavenumbers agreed within about 5 cm⁻¹ (root mean square). So small a cell describes the lowest band poorly, and overstates a localised mode's participation ratio.", "columns": ["per cent of the modes", "their mean diffusivity in mm²/s", "per cent of the conductivity at 300 K", "their mean participation ratio at Γ"], "by_wavenumber_per_cm": {"0 to 20": [2.5, 0.526, 11.0, 0.36], "20 to 40": [10.7, 0.289, 25.8, 0.47], "40 to 60": [15.3, 0.199, 25.3, 0.49], "60 to 80": [14.9, 0.145, 17.8, 0.47], "80 to 100": [10.1, 0.089, 7.4, 0.35], "100 to 120": [6.4, 0.056, 2.9, 0.22], "120 to 140": [8.3, 0.052, 3.5, 0.24], "140 to 160": [9.5, 0.042, 3.2, 0.22], "160 to 180": [8.3, 0.031, 2.1, 0.17], "180 to 200": [4.6, 0.013, 0.5, 0.09], "200 to 220": [4.2, 0.01, 0.3, 0.06], "220 to 240": [3.2, 0.006, 0.1, 0.05], "240 to 260": [1.1, 0.002, 0.0, 0.04], "260 to 280": [0.8, 0.001, 0.0, 0.03], "280 to 300": [0.1, 0.0, 0.0, 0.03]}}, "notes_on_the_results": {"remarks": ["5 of the 6 melts showed Bragg peaks at first, and ended amorphous only when cooled again, faster."]}, "run_times": ["r²SCAN+rVV10 relaxation, perturbation theory and Allen–Feldman sums in our DFT code, 6 runs (100 atoms): 970 to 2,659 s each on 16 vCPUs (AMD EPYC).", "r²SCAN+rVV10 relaxation, perturbation theory with a field and Allen–Feldman sums in our DFT code (100 atoms): 2,900 s on 16 vCPUs (AMD EPYC)."]}